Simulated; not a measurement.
{"material": "Cmcm TiSi₂(010) on I4/mcm Cr₅B₃(001)", "family": "joints between two conductors", "design": {"substrate": "Cr5B3", "film": "TiSi2 Cmcm", "fit": 1}, "method": "One abrupt interface between two stoichiometric slabs in vacuum, at 0 K, with the film strained to the substrate. Indices are on the axes of each space group's standard setting. Each crystal was relaxed beforehand in r²SCAN+rVV10 in VASP. The learned potential PET-MAD ranked its faces and endings, and with D3 chose the arrangement, and but for magnetic metals and some other magnets set the film's thinning and inner displacements and each slab's far face, which DFT holds as they are. r²SCAN+rVV10 in our DFT code (PAW, 480 eV, dipole correction) relaxed up to 6 Å on each side of the interface, and the same atoms of each slab alone, for up to three pairs of endings. The values are those of the pair with the highest work of separation less the cost of its two cuts, which is the potential's less what the bare slabs gain in DFT.", "check_against_measurements": {"summary": "The works were compared with published values for 30 pairs. The 6 pairs of solid elements, whose values rest on estimated surface energies, were 0.27 J/m² off (root mean square), but the 24 of a metal on a carbide, nitride or boride, mostly measured as liquid drops and then raised by 28% (the median by which the solid metals' calculated surface energies exceed their liquids' measured surface tensions), were 1.3 J/m² too high on average, and their differences hardly beat predicting none (1.15 against 1.26 J/m²). The work functions of 41 faces, nearly all of elements, were 0.31 eV off, and 0.11 eV too low on average. Works between other compounds, and the distance, are unchecked. About a fifth of the library was added after this comparison: most of its magnets, ordered alloys and semimetals, every crystal of over 24 atoms, and those with Pr, Nd or a noble gas.", "properties": {"work of separation": {"bar": "missed, with an error in a change of 1.18 J/m², against a bar of 0.45 and 1.44 for predicting no change", "least_change_taken_as_resolved": "1.45 J/m²"}, "contact potential": {"bar": "missed, with an error in a change of 0.41 eV, against a bar of 0.30 and 0.82 for predicting no change", "least_change_taken_as_resolved": "0.45 eV"}}}, "warnings": ["Nothing tests how far the two crystals would react in time, or whether this interface could be grown. Other faces, endings or oxygen contents can give very different values."], "substrate": {"formula": "Cr5B3", "space_group": "I4/mcm", "lattice_lengths_A": [5.404, 5.404, 9.836], "face": "(001)", "cells_in_the_ending": 1, "outer_planes_before_relaxing": "B, Cr₄ at 1.0 Å, Cr₂B₄ at 2.5 Å (the cut goes through a plane of B₂, and leaves it partly filled, with B)", "on_the_relaxed_bare_face": "each element's outermost atom lies at a depth of 0.0 Å for B and 0.7 Å for Cr", "bare_work_function_eV": 4.95}, "film": {"formula": "TiSi2", "space_group": "Cmcm", "lattice_lengths_A": [3.522, 13.501, 3.563], "face": "(010)", "cells_in_the_ending": 1, "outer_planes_before_relaxing": "Si, Ti at 0.6 Å, Si₂ at 2.6 Å", "on_the_relaxed_bare_face": "each element's outermost atom lies at a depth of 0.0 Å for Si and 0.6 Å for Ti", "note": "The lattice lengths are the unstrained crystal's, and the bare levels the strained film's.", "bare_work_function_eV": 4.24}, "fit": "5 cells of TiSi₂(010) on 2 of Cr₅B₃(001), with [10-2] along [110], in 58.4 Å² and 156 atoms; the film is strained by −3.0% and −4.1% in the plane and +2.0% along its normal", "values": {"work_of_separation_J_per_m2": 6.05, "shortest_distance_across_A": 2.06, "contact_potential_eV": -0.7}, "standard_errors": {}, "definitions": {"work_of_separation_J_per_m2": "The energy to part the interface into two relaxed slabs, with the film still strained.", "shortest_distance_across_A": "The shortest distance between an atom of the substrate and one of the film.", "contact_potential_eV": "The film's work function less the substrate's, on the bare faces that join."}, "search": ["the learned potential PET-MAD, with D3's dispersion, relaxed 96 placings of 9 pairs of endings, and has a work of separation of 6.33 J/m² for this one", "Cr₅B₃ ends, before relaxing and in one cell of its face, in B, Cr₄ at 1.0 Å, Cr₂B₄ at 2.5 Å (the cut goes through a plane of B₂, and leaves it partly filled, with B)", "TiSi₂ ends, before relaxing and in one cell of its face, in Si, Ti at 0.6 Å, Si₂ at 2.6 Å"], "other_endings": ["in the same DFT with Cr₅B₃ ending in Cr₄, Cr₂B₄ at 1.4 Å, Cr₄ at 2.9 Å, which ranks 0.23 J/m² behind: contact potential −0.19 eV and work of separation 5.77 J/m², with a bare work function of 4.43 eV for Cr₅B₃ and Si–Cr nearest across (its joined cell's furthest atom, of Si, moved 0.47 Å)", "in the same DFT with Cr₅B₃ ending in Cr₄, Cr₂B₄ at 1.4 Å, Cr₄ at 2.9 Å and TiSi₂ ending in Si₂, Ti at 2.0 Å, Si at 2.6 Å, which ranks 0.36 J/m² behind: contact potential +0.90 eV and work of separation 5.91 J/m², with a bare work function of 4.43 eV for Cr₅B₃, a bare work function of 5.33 eV for TiSi₂ and Si–Cr nearest across (its joined cell's furthest atom, of Si, moved 0.39 Å)"], "bonding": "shortest distance across 2.06 Å (Si–B, the film's atom first); contacts within 1.17 times their covalent radii and 0.7 Å of both atoms' shortest: Si–B 6.8 per nm² at 2.06 Å, Si–Cr 29.1 per nm² at 2.34–2.86 Å, Ti–B 6.8 per nm² at 2.41 Å, Ti–Cr 13.7 per nm² at 2.88–2.95 Å", "structure": {"cell_A": [[5.404, 5.404, 0.0], [-5.404, 5.404, 0.0], [0.0, 0.0, 40.96]], "symbols": "B Cr Cr Cr Cr Cr Cr B B B B Cr Cr Cr Cr B B Cr Cr Cr Cr Cr Cr B B B B Cr Cr Cr Cr B B Cr Cr Cr Cr Cr Cr B B B B Cr Cr Cr Cr B B Cr Cr Cr Cr Cr Cr B B B B Cr Cr Cr Cr B B Cr Cr Cr Cr Cr Cr B B B B Cr Cr Cr Cr B B Cr Cr Cr Cr Cr Cr B B B B Cr Cr Cr Cr B Si Ti Si Si Ti Si Si Ti Si Si Ti Si Si Ti Si Si Ti Si Si Ti Si Si Ti Si Si Ti Si Si Ti Si Si Ti Si Si Ti Si Si Ti Si Si Ti Si Si Ti Si Si Ti Si Si Ti Si Si Ti Si Si Ti Si Si Ti Si", "substrate_atoms": 96, "positions_from_the_learned_potential_A": [[2.7, 2.7, 6.82], [0.97, 3.62, 7.53], [-3.62, 6.38, 7.53], [-0.98, 7.19, 7.53], [3.62, 4.43, 7.53], [-5.4, 5.4, 8.85], [2.7, 2.7, 8.98], [-2.07, 6.03, 8.9], [2.07, 4.78, 8.9], [-0.63, 8.74, 8.9], [0.63, 2.07, 8.9], [-0.92, 7.17, 10.37], [3.64, 4.48, 10.37], [0.92, 3.64, 10.37], [-3.63, 6.33, 10.37], [-5.4, 5.4, 11.39], [-2.7, 8.11, 11.38], [-1.78, 6.33, 12.4], [-0.93, 9.03, 12.4], [1.78, 4.48, 12.4], [0.93, 1.78, 12.4], [2.7, 2.7, 13.84], [5.4, 5.4, 13.84], [0.64, 3.34, 13.84], [-0.64, 7.47, 13.84], [-3.34, 6.04, 13.84], [3.34, 4.77, 13.84], [1.78, 4.48, 15.28], [0.93, 1.78, 15.28], [-1.78, 6.33, 15.28], [-0.93, 9.03, 15.28], [-2.7, 8.11, 16.29], [-5.4, 5.4, 16.29], [0.93, 3.63, 17.31], [-3.62, 6.33, 17.31], [-0.93, 7.18, 17.31], [3.62, 4.48, 17.31], [-0.0, 10.81, 18.69], [-2.7, 8.11, 18.75], [-2.08, 6.03, 18.77], [2.08, 4.78, 18.77], [-0.65, 8.75, 18.76], [0.65, 2.06, 18.76], [-0.95, 7.17, 20.16], [3.65, 4.53, 20.19], [0.95, 3.64, 20.16], [-3.65, 6.28, 20.19], [-2.7, 8.1, 20.98], [-2.7, 2.7, 6.82], [0.97, 9.02, 7.53], [1.79, 6.38, 7.53], [-0.98, 1.79, 7.53], [-1.79, 4.43, 7.53], [0.0, 5.4, 8.85], [-2.7, 2.7, 8.98], [3.33, 6.03, 8.9], [-3.33, 4.78, 8.9], [-0.63, 3.33, 8.9], [0.63, 7.48, 8.9], [-0.92, 1.77, 10.37], [-1.77, 4.48, 10.37], [0.92, 9.04, 10.37], [1.77, 6.33, 10.37], [0.0, 5.4, 11.39], [-2.7, 2.7, 11.38], [3.63, 6.33, 12.4], [-0.93, 3.63, 12.4], [-3.63, 4.48, 12.4], [0.93, 7.18, 12.4], [2.7, 8.11, 13.84], [-0.0, 5.4, 13.84], [0.64, 8.74, 13.84], [-0.64, 2.06, 13.84], [2.06, 6.04, 13.84], [-2.06, 4.77, 13.84], [-3.63, 4.48, 15.28], [0.93, 7.18, 15.28], [3.63, 6.33, 15.28], [-0.93, 3.63, 15.28], [2.7, 8.11, 16.29], [0.0, 5.4, 16.3], [0.92, 9.03, 17.31], [1.77, 6.33, 17.31], [-0.93, 1.78, 17.31], [-1.77, 4.47, 17.31], [-0.0, 5.4, 18.73], [2.7, 8.11, 18.74], [3.35, 6.05, 18.76], [-3.35, 4.76, 18.76], [-0.63, 3.32, 18.77], [0.62, 7.48, 18.77], [-0.87, 1.76, 20.19], [-1.76, 4.45, 20.16], [0.87, 9.05, 20.19], [1.76, 6.35, 20.16], [2.7, 8.1, 20.98], [-1.63, 4.86, 34.14], [-3.79, 5.94, 33.47], [-2.16, 6.49, 31.5], [-3.24, 4.32, 31.49], [-1.62, 4.86, 29.48], [-3.78, 5.94, 28.88], [-1.08, 3.24, 27.26], [-3.24, 4.32, 26.63], [-1.62, 4.86, 24.66], [-3.78, 5.94, 24.63], [-2.12, 6.47, 22.67], [-3.25, 4.39, 22.02], [0.54, 9.18, 34.14], [3.78, 4.86, 33.47], [5.4, 5.4, 31.5], [-1.08, 8.65, 31.49], [0.54, 9.19, 29.48], [3.78, 4.86, 28.88], [1.08, 7.56, 27.26], [-1.08, 8.64, 26.63], [0.54, 9.18, 24.64], [3.78, 4.86, 24.63], [-0.0, 10.81, 22.65], [-1.01, 8.66, 22.02], [2.7, 2.7, 34.14], [0.54, 3.78, 33.47], [2.16, 4.32, 31.5], [1.08, 2.16, 31.49], [2.7, 2.7, 29.48], [0.54, 3.78, 28.88], [-2.16, 6.48, 27.26], [1.08, 2.16, 26.63], [-2.7, 8.1, 24.65], [0.54, 3.78, 24.65], [2.12, 4.34, 22.67], [1.01, 2.15, 22.02], [-0.55, 1.62, 34.14], [2.7, 8.1, 33.47], [-1.08, 3.24, 31.5], [3.24, 6.48, 31.49], [-0.54, 1.62, 29.48], [2.7, 8.1, 28.88], [-0.0, 10.8, 27.26], [3.24, 6.48, 26.63], [-0.54, 1.62, 24.64], [2.7, 8.1, 24.65], [-1.07, 3.28, 22.67], [3.25, 6.42, 22.02], [1.62, 5.94, 34.14], [-0.54, 7.02, 33.47], [1.08, 7.57, 31.5], [-0.0, 5.4, 31.49], [1.62, 5.94, 29.48], [-0.54, 7.02, 28.88], [2.16, 4.32, 27.26], [0.0, 5.4, 26.66], [1.62, 5.94, 24.66], [-0.54, 7.02, 24.65], [1.07, 7.52, 22.67], [0.0, 5.4, 21.48]], "relaxed_positions_A": [[2.7, 2.7, 6.82], [0.97, 3.62, 7.53], [-3.62, 6.38, 7.53], [-0.98, 7.19, 7.53], [3.62, 4.43, 7.53], [-5.4, 5.4, 8.85], [2.7, 2.7, 8.98], [-2.07, 6.03, 8.9], [2.07, 4.78, 8.9], [-0.63, 8.74, 8.9], [0.63, 2.07, 8.9], [-0.92, 7.17, 10.37], [3.64, 4.48, 10.37], [0.92, 3.64, 10.37], [-3.63, 6.33, 10.37], [-5.4, 5.4, 11.39], [-2.7, 8.11, 11.38], [-1.78, 6.33, 12.4], [-0.93, 9.03, 12.4], [1.78, 4.48, 12.4], [0.93, 1.78, 12.4], [2.7, 2.7, 13.84], [5.4, 5.4, 13.84], [0.64, 3.34, 13.84], [-0.64, 7.47, 13.84], [-3.34, 6.04, 13.84], [3.34, 4.77, 13.84], [1.78, 4.48, 15.28], [0.93, 1.78, 15.28], [-1.78, 6.33, 15.28], [-0.93, 9.03, 15.28], [-2.7, 8.11, 16.28], [-5.4, 5.4, 16.29], [0.92, 3.62, 17.32], [-3.62, 6.32, 17.31], [-0.92, 7.18, 17.32], [3.62, 4.48, 17.31], [-0.0, 10.81, 18.66], [-2.7, 8.11, 18.74], [-2.08, 6.03, 18.78], [2.08, 4.78, 18.78], [-0.64, 8.75, 18.77], [0.64, 2.06, 18.77], [-0.96, 7.15, 20.17], [3.66, 4.51, 20.19], [0.96, 3.66, 20.17], [-3.66, 6.29, 20.19], [-2.7, 8.11, 21.01], [-2.7, 2.7, 6.82], [0.97, 9.02, 7.53], [1.79, 6.38, 7.53], [-0.98, 1.79, 7.53], [-1.79, 4.43, 7.53], [0.0, 5.4, 8.85], [-2.7, 2.7, 8.98], [3.33, 6.03, 8.9], [-3.33, 4.78, 8.9], [-0.63, 3.33, 8.9], [0.63, 7.48, 8.9], [-0.92, 1.77, 10.37], [-1.77, 4.48, 10.37], [0.92, 9.04, 10.37], [1.77, 6.33, 10.37], [0.0, 5.4, 11.39], [-2.7, 2.7, 11.38], [3.63, 6.33, 12.4], [-0.93, 3.63, 12.4], [-3.63, 4.48, 12.4], [0.93, 7.18, 12.4], [2.7, 8.11, 13.84], [0.0, 5.4, 13.84], [0.64, 8.74, 13.84], [-0.64, 2.06, 13.84], [2.06, 6.04, 13.84], [-2.06, 4.77, 13.84], [-3.63, 4.48, 15.28], [0.93, 7.18, 15.28], [3.63, 6.33, 15.28], [-0.93, 3.63, 15.28], [2.7, 8.11, 16.29], [-0.0, 5.4, 16.3], [0.92, 9.02, 17.32], [1.78, 6.33, 17.32], [-0.92, 1.79, 17.32], [-1.78, 4.48, 17.32], [-0.0, 5.4, 18.7], [2.7, 8.11, 18.74], [3.35, 6.05, 18.77], [-3.35, 4.76, 18.77], [-0.62, 3.33, 18.78], [0.62, 7.48, 18.78], [-0.89, 1.75, 20.19], [-1.75, 4.45, 20.17], [0.89, 9.06, 20.19], [1.75, 6.36, 20.17], [2.7, 8.11, 21.01], [-1.62, 4.86, 34.22], [-3.79, 5.94, 33.55], [-2.16, 6.49, 31.58], [-3.24, 4.33, 31.57], [-1.62, 4.87, 29.56], [-3.78, 5.95, 28.96], [-1.08, 3.24, 27.34], [-3.24, 4.32, 26.72], [-1.62, 4.87, 24.7], [-3.78, 5.94, 24.7], [-2.14, 6.5, 22.71], [-3.25, 4.42, 22.01], [0.54, 9.19, 34.22], [3.78, 4.86, 33.55], [5.4, 5.41, 31.58], [-1.08, 8.65, 31.57], [0.54, 9.19, 29.56], [3.78, 4.86, 28.96], [1.08, 7.56, 27.34], [-1.08, 8.65, 26.72], [0.54, 9.18, 24.7], [3.78, 4.86, 24.7], [-0.0, 10.81, 22.71], [-0.98, 8.65, 22.01], [2.7, 2.7, 34.22], [0.54, 3.78, 33.55], [2.16, 4.33, 31.58], [1.08, 2.16, 31.57], [2.7, 2.7, 29.56], [0.54, 3.78, 28.96], [-2.16, 6.48, 27.34], [1.08, 2.16, 26.72], [-2.7, 8.11, 24.72], [0.54, 3.79, 24.7], [2.14, 4.31, 22.71], [0.98, 2.15, 22.01], [-0.54, 1.62, 34.22], [2.7, 8.11, 33.55], [-1.08, 3.25, 31.58], [3.24, 6.49, 31.57], [-0.54, 1.62, 29.56], [2.7, 8.11, 28.96], [-0.0, 10.81, 27.34], [3.24, 6.48, 26.72], [-0.54, 1.62, 24.7], [2.7, 8.11, 24.72], [-1.09, 3.27, 22.71], [3.25, 6.39, 22.01], [1.62, 5.94, 34.22], [-0.54, 7.03, 33.55], [1.08, 7.57, 31.58], [-0.0, 5.41, 31.57], [1.62, 5.95, 29.56], [-0.54, 7.03, 28.96], [2.16, 4.32, 27.34], [-0.0, 5.4, 26.74], [1.62, 5.94, 24.7], [-0.54, 7.02, 24.7], [1.09, 7.54, 22.71], [-0.0, 5.4, 21.56]], "largest_force_eV_per_A": 0.015}, "run_times": ["structure search with the learned potential PET-MAD and D3 (156 atoms): 575 s on 16 vCPUs (AMD EPYC).", "r²SCAN+rVV10 relaxation of a slab in our DFT code, 7 runs (60 to 156 atoms): 34 to 185 s each on 16 vCPUs (AMD EPYC, Intel Xeon).", "r²SCAN+rVV10 single point of a slab in our DFT code, 7 runs (60 to 156 atoms): 37 to 294 s each on 16 vCPUs (AMD EPYC, Intel Xeon)."]}